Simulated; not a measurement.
{"formula": "CaCe2Te4", "space_group": "I-42d", "property": "relaxed structure and formation energy", "method": {"name": "r²SCAN+rVV10", "program": "our DFT code"}, "notes": ["A learned potential took the relaxation's first steps, and DFT finished it. No distortion of lower symmetry was looked for, except any that an order of spins or orbitals brings, so the crystal may be unstable against one.", "The values with spin–orbit coupling rest on a further run, with no atom moved and the spins started along c. All the others leave it out. In our tests on six compounds, our DFT code and VASP differed by 0.01 eV per atom on average in the coupling's effect on the formation energy.", "The hull is built from a list of measured and predicted phases of these elements, in the same method. Most of those were relaxed by a learned potential and then loosely by DFT, which in a few left the potential's cell as it was.", "The formation energy is relative to fcc Ca, fcc Ce and trigonal Te.", "The relaxed crystal is itself among the listed phases, one from the Materials Project.", "r²SCAN leaves the 4f electron of trivalent Ce at the Fermi level, which can make an insulator a metal. A partly filled 4f shell has several states in r²SCAN, and a calculation can end in one that is up to 0.1 eV per atom above the lowest.", "r²SCAN+rVV10 can choose the wrong magnetic order, or give one to a crystal that really has none.", "The moment on Ce is the spin alone, without the orbital moment, which opposes the spin and is usually larger."], "caution": "Some of these results are doubtful; see the notes after them.", "structure": {"cell": {"a": 9.537, "c": 9.664}, "sites": [["Ca", "4a", 0, 0, 0], ["Ce", "8d", 0.3774, 0.25, 0.125], ["Te", "16e", 0.0738, 0.1795, 0.3032]], "relaxed_in": "r²SCAN+rVV10", "before_relaxation": {"source": "a calculated one from the Materials Project", "space_group": "I-42d", "cell": {"a": 9.55, "c": 9.659}, "sites": [["Ca", "4a", 0, 0, 0], ["Ce", "8d", 0.3733, 0.25, 0.125], ["Te", "16e", 0.0748, 0.1773, 0.3028]]}}, "values": {"formation_energy_eV_per_atom": -1.772, "energy_above_hull_meV_per_atom": 21, "cohesive_energy_eV_per_atom": 4.76, "band_gap_eV": 0.98, "gap_is_direct": true, "least_direct_gap_eV": 0.98, "density_g_per_cm3": 6.28, "volume_Å3_per_atom": 31.39, "magnetic_order": "antiferromagnetic", "kind_of_order_is_decided_in_this_method": false, "net_moment_μB_per_formula_unit": 0.0, "formation_energy_with_spin_orbit_eV_per_atom": -1.762, "band_gap_with_spin_orbit_eV": 0.9, "dimensions_of_bonding": 3, "is_polar": false, "nearest_neighbours_Å": {"Ca–Te": 3.18, "Ce–Te": 3.21}, "neighbours": {"Ca": "8 Te (4 at 3.18 and 4 at 3.47 Å)", "Ce": "8 Te at 3.21 to 3.44 Å", "Te": "2 Ca at 3.18 and 3.47 Å and 4 Ce at 3.21 to 3.44 Å"}, "lowest_mixture_of_other_formulas": [{"formula": "Ce2Te3", "space_group": "Pnma", "share_of_atoms": 0.714, "formation_energy_eV_per_atom": -1.74, "structure_is_from": "the Materials Project"}, {"formula": "CaTe", "space_group": "Fm-3m", "share_of_atoms": 0.286, "formation_energy_eV_per_atom": -1.927, "structure_is_from": "the Materials Project"}], "energy_above_that_mixture_meV_per_atom": 21}, "notes_on_the_results": {"notes": ["Through its 8 Te, Ca shares faces with 8 Ce, edges with 4 Ca, and corners with 8 Ce. Through its 8 Te, Ce shares faces with 4 Ca and 4 Ce, edges with 4 Ce, and corners with 4 Ca and 4 Ce.", "Learned potentials relaxed some other structures of this formula and put them higher, and DFT didn't calculate them, so one may still be lower. The nearest is in space group P2/m, and is estimated to lie about 35 meV per atom higher.", "The magnetic order is undecided, since the states that were compared may fill their orbitals differently.", "The band gap is direct, at the zone-boundary point k = (0.5, 0.5, 0). Here k is in the reciprocal axes of the conventional cell.", "Beside the open 4f shell of trivalent Ce, the gap in r²SCAN+rVV10 usually opens at the 4f levels, and one of this size was typically a third of HSE06's in our tests."], "on_the_method": {"known_error": "On compounds with a large volume per atom in our tests, it missed measured formation enthalpies by 0.06 eV per atom and volumes by 1.7% on average. Its competing phases and elements may have used any of our builds. Put on one zero, their energies agreed within 0.13 meV per atom in nine of ten, but about one magnetic run in fifty ended in another state."}}, "run_times": {"relaxation_and_ground_state": ["The learned potential PET-MAD, first guess at the structure, which DFT may not use (14 atoms): 15 s on 4 vCPUs (AMD EPYC).", "Our DFT code, r²SCAN+rVV10 single point, 6 runs (14 atoms, spin-polarised): from 3.5 min (32 k-points, light settings) to 14 min (3×3×3 k-mesh, light settings) on 4 vCPUs (Intel Xeon), summing to 41 min.", "Our DFT code, r²SCAN+rVV10 single point, 6 runs (spin-polarised): from 3.4 min (28 atoms, 16 k-points, light settings) to 24 min (14 atoms, 5×5×5 k-mesh) on 16 vCPUs, summing to 58 min.", "Our DFT code, r²SCAN+rVV10 relaxation (14 atoms, 45 k-points, spin-polarised, 6 steps): 7.6 min on 16 vCPUs (Intel Xeon).", "Our DFT code, r²SCAN+rVV10 single point (14 atoms, 3×3×3 k-mesh, light settings): 13 s on 4 vCPUs (Intel Xeon).", "Our DFT code, r²SCAN+rVV10 single point with band energies, 3 runs (14 atoms, spin-polarised): from 9.3 min (3×3×3 k-mesh, bands at 11 k-points) to 32 min (5×5×5 k-mesh, bands at 85 k-points) on 16 vCPUs (Intel Xeon), summing to 70 min.", "Our DFT code, r²SCAN+rVV10+SOC single point with band energies (14 atoms, 3×3×3 k-mesh, bands at 11 k-points): 26 min on 16 vCPUs (Intel Xeon).", "Together these used 46 vCPU-hours."]}}